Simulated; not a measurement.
{"formula": "WS2", "space_group": "P6_3/mmc", "property": "point defect", "of": {"defect": "W on S's site"}, "method": {"name": "HSE06 supercell at one k-point, with the atoms relaxed from where r²SCAN+rVV10 left them after a search in PBEsol, and corrected for its size, with r²SCAN+rVV10's changes of energy in a larger supercell of 114 atoms", "program": "VASP 6.6.1, with our DFT code for the band gap and the permittivities, and pydefect 0.10.1 for the correction", "known_error": "This sort of defect wasn't checked systematically, but donors' levels deeper than 0.1 eV were 0.3 eV from measured ones on average, and anion vacancies' 0.5 eV; those tests had no larger supercell and no relaxation in the hybrid."}, "notes": ["Charges from +2 to −4 were calculated, in a supercell of 54 atoms whose images lie 9.5 Å apart. There, at one mean-value k-point, away from Γ, VASP relaxed 27 defect structures with PBEsol, and then, with r²SCAN+rVV10, the best at each charge that the defect held. A relaxation stops, often at its first step in the second functional, once it is predicted to gain under 4 meV more in the first or 8 meV in the second, and that gain is counted. One that runs out of steps may have up to 50 meV left. The size correction (after Kumagai and Oba) uses a static permittivity of 5.4 to 13.3 by axis.", "Where W has a partly filled d or f shell, its levels are less sure, since its starting structures and spins are r²SCAN's, and a hybrid too can misplace such a shell.", "Each charge's spin was chosen in PBEsol, at a k-point that splits degenerate levels, so a higher one may be the true one. An electron that might trap itself beside it wasn't sought. Only the nearest neighbours are listed, so longer bonds may be left out.", "The remaining notes are on the crystal's structure and ground state.", "The gap in r²SCAN+rVV10 is typically 20 to 30% too narrow, by our tests."], "values": {"host_band_gap_eV": 1.59, "stable_charges": [1, 0, -1], "transition_levels": [{"charges": "+1/0", "above_valence_band_eV": 0.75, "below_conduction_band_eV": 0.84}, {"charges": "0/-1", "above_valence_band_eV": 1.13, "below_conduction_band_eV": 0.46}], "capture_of_a_carrier": {"charge_before": 1, "captures": "electron", "zero_phonon_line_eV": 0.84, "relaxation_energy_eV": 0.08, "mean_phonon_energy_meV": 25, "huang_rhys_factor": 3.3, "classical_barrier_to_nonradiative_capture_eV": 1.7, "emission_peak_if_radiative_eV": 0.75, "emission_width_at_300_K_eV": 0.16}}, "structure": {"cell": {"a": 3.17, "c": 12.492}, "sites": [["W", "2c", "1/3", "2/3", 0.25], ["S", "4f", "1/3", "2/3", 0.6249]], "relaxed_in": "r²SCAN+rVV10", "starting_structure": "a measured one from the Crystallography Open Database"}, "ground_state": {"method": "r²SCAN+rVV10", "program": "our DFT code", "energy_above_hull_meV_per_atom": 0, "magnetic_order": "none"}, "notes_on_the_results": {"notes": ["VASP then relaxed the perfect cell and seven of the defect's structures in HSE06, on the same lattice but without dispersion forces. The perfect cell's atoms moved by up to 0.02 Å, which gained 0.13 eV, and the defect's structures were given the same moves beforehand. The valence-band top is the perfect cell's highest level, moved by r²SCAN's step from its k-point to the true top. The gap of 1.59 eV is HSE06's by our DFT code on r²SCAN's structure, plus the 0.01 eV by which relaxing widened it at the cell's k-point. These values leave out spin–orbit coupling, which narrows the ground state's gap by 0.05 eV.", "With r²SCAN+rVV10, VASP also relaxed the states that are stable or nearly so in a larger supercell, of 114 atoms whose images lie 13.8 Å apart, and corrected them likewise. That changed their energies by +0.06 eV at +1, −0.13 eV at 0, −0.28 eV at −1, +0.32 eV at −2, +0.53 eV at −3 and +0.93 eV at −4. HSE06 wasn't run in that cell, and its energies at those charges are given the same changes. A still larger cell might move a level by up to as much again, either way.", "As the Fermi level rises through the gap, the defect's charge goes from +1 to 0, then −1. (+1/0) lies 0.75 eV above the valence-band top and 0.84 eV below the conduction-band bottom. (0/−1) lies 1.13 eV above the valence-band top and 0.46 eV below the conduction-band bottom.", "Counting from the valence-band top, the study from r²SCAN+rVV10's energies, in HSE06's gap of 1.58 eV on r²SCAN's structure, has (+1/0) at 0.72 eV; (0/−1) at 1.10 eV.", "At a charge of 0, it has 3 S at 2.44 to 2.58 Å and 1 W at 2.49 Å, where S had 3 W at 2.40 Å, and lies 1.1 Å off the site. At a charge of −1, with three unpaired electrons and 69% of the atoms' spin on one W, it has 3 W at 2.71 to 2.75 Å and 9 S at 3.04 to 3.24 Å, where S had 3 W at 2.40 Å and 6 S at 3.17 Å, and lies 0.6 Å off the site. At a charge of +1, with one unpaired electron and 71% of the atoms' spin on one W, it has 3 W at 2.49 to 2.93 Å and 3 S at 2.55 to 2.70 Å, where S had 3 W at 2.40 Å, and lies 0.9 Å off the site.", "The defect's own relaxation in HSE06 gained 0.01 eV at +2, 0.01 eV at +1, 0.02 eV at 0, 0.02 eV at −1, 0.05 eV at −2, 0.05 eV at −3 and 0.08 eV at −4.", "At a charge of +1 the defect can capture an electron from the conduction-band bottom, which frees 0.84 eV. The atoms then move, by 2.7 amu^½ Å in mass-weighted distance, and give 0.08 eV to phonons, so the emission peaks at 0.75 eV. By the forces that set off that motion, the phonons' mean energy is 25 meV, and so the Huang–Rhys factor is 3.3. That makes the band 0.11 eV wide at half its height in the cold, and 0.16 eV at 300 K. The two states' parabolas cross 1.7 eV up, which is the classical barrier to capture without light. Any error in HSE06's gap passes into these energies. Stiff modes rule the phonons' mean energy, so the Huang–Rhys factor is a lower bound. In our one test, HSE06 put the emission of C in GaN 0.6 eV too low."]}, "run_times": {"this_property": ["Our DFT code, r²SCAN single point, 2 runs (6 atoms): 5 s (98 k-points) and 5 s (432 k-points) on 4 vCPUs (AMD EPYC).", "Our DFT code, r²SCAN single point with band energies, 4 runs (6 atoms): from 4 s (98 k-points, bands at 7 k-points) to 5 s (98 k-points, bands at 21 k-points) on 4 vCPUs (AMD EPYC), summing to 18 s.", "Our DFT code, HSE06 single point with band energies (6 atoms, 243 k-points, bands at 4 k-points): 33 s on 16 vCPUs (AMD EPYC).", "Our DFT code, r²SCAN DFPT Γ-point phonons, permittivity and Born charges with their ground state (6 atoms, 243 k-points, 243-point k-mesh for the density and further k-points of its own for the field's response): 18 s on 16 vCPUs (AMD EPYC).", "pydefect, finite-size charge corrections, 42 runs: 2 to 4 s each on 4 vCPUs, summing to 1.7 min.", "Its runs, timed or not, include those on the perfect crystal, and the semilocal search for the defect's structures."]}}